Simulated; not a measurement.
{"formula": "Fe4CoPd15", "space_group": "P4/mmm", "property": "orbital make-up of the electronic states", "method": {"name": "r²SCAN, with Löwdin's projections of the states", "program": "our DFT code", "known_error": "In our tests on 61 crystals, our DFT code and VASP agreed within 0.05 eV on a centre and 1 point on a share nine times in ten, but another choice of orbitals often changes a share by 10 to 60% of itself, and typically moves a centre by 0.1 eV, or by 0.3 for an early metal's d and 0.7 for a metal's p."}, "notes": ["Our DFT code projects the states on free atoms' orbitals, made orthogonal by Löwdin's method, and our own script averages over energy, so counts and shares are approximate.", "A shell's centre is the mean energy of the middle 80% of its filled states, over all its element's atoms, and its marks are the means around their 10% and 90% points. Its count includes its share of the bonds, so a formally empty shell has one too.", "Energies are from the Fermi level, and states are counted down to −12 eV. A shell may have gaps between its marks, so its centre is a mean and needn't be a level. Weight in a distant band can pull a mark far out, and the centre too.", "Densities of states are of both spins, and are converged to about 5%, except beside narrow peaks and in dips. Those at the Fermi level are averaged over about 0.1 eV, so beside a steep edge they take in its tail.", "The rest of the states lies in shells that aren't named, such as most elements' outer s, or in no orbital, as between the atoms. Most metals' empty p shells aren't projected on, so their neighbours' counts and shares take in part of that weight.", "The remaining notes are on the crystal's structure and ground state.", "r²SCAN puts the magnetic metals Cr, Fe and Co too low in energy beside many of their compounds, so one that has been made can seem unstable, most of all where that element is among its competing phases.", "r²SCAN can give a metal moments that are too large, or that the real one lacks, and can choose the wrong order."], "values": {"filled_shells": {"Fe 3d": {"electrons_per_atom": 6.3, "centre_eV": -4.11, "lower_mark_eV": -5.6, "upper_mark_eV": -1.3}, "Co 3d": {"electrons_per_atom": 7.5, "centre_eV": -2.66, "lower_mark_eV": -4.6, "upper_mark_eV": -0.5}, "Pd 4d": {"electrons_per_atom": 9.3, "centre_eV": -2.96, "lower_mark_eV": -5.1, "upper_mark_eV": -1.0}}, "states_at_the_fermi_level_per_eV_per_atom": 0.56, "mean_states_per_eV_per_atom_in_ranges_from_the_fermi_level": {"−1.5 to 0 eV": 1.13, "−0.3 to 0 eV": 0.76, "0 to 0.3 eV": 0.61, "0 to 1.5 eV": 0.83}, "shares_at_the_fermi_level_percent": {"Pd 4d": 65, "Fe 3d": 12, "Co 3d": 7, "the rest": 15}, "states_at_the_fermi_level_per_eV_per_atom_of_its_element": {"Fe 3d": 0.34, "Co 3d": 0.81, "Pd 4d": 0.49}}, "structure": {"cell": {"a": 3.853, "c": 19.349}, "sites": [["Fe", "2g", 0, 0, 0.1993], ["Fe", "2g", 0, 0, 0.3999], ["Co", "1a", 0, 0, 0], ["Pd", "1c", 0.5, 0.5, 0], ["Pd", "2e", 0, 0.5, 0.5], ["Pd", "2h", 0.5, 0.5, 0.2003], ["Pd", "2h", 0.5, 0.5, 0.4], ["Pd", "4i", 0, 0.5, 0.1006], ["Pd", "4i", 0, 0.5, 0.3]], "relaxed_in": "r²SCAN", "starting_structure": "a calculated one from the Alexandria database"}, "ground_state": {"method": "r²SCAN", "program": "our DFT code", "energy_above_hull_meV_per_atom": 23, "magnetic_order": "ferromagnetic"}, "notes_on_the_results": {"notes": ["Within 1.5 eV of the Fermi level the density of states, per eV and atom and averaged over about 0.1 eV, is highest (2.10) at the lower end of that range. Within 1.5 eV of the Fermi level it is lowest (0.36) at the upper end of that range."]}, "run_times": {"this_property": ["Our DFT code, r²SCAN single point with density of states, 2 runs (20 atoms, 1,156-point k-mesh for the density of states, spin-polarised): 3.6 min (243 k-points) and 6.5 min (588 k-points) on 16 vCPUs (Intel Xeon)."]}}